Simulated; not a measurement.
{"formula": "LuNi2O4", "space_group": "Fd-3m", "property": "optical response and colour of a metal", "method": {"name": "r²SCAN+U (U = 2.4 eV on Ni)", "program": "dft", "known_error": "In our tests on 21 metals, its reflectance near 633 nm missed the measured one by 4 percentage points in the median, but by 19 to 28 in copper, TiN and AuAl₂, and in an earlier test by 38 in VN."}, "notes": ["The spectrum is that of independent particles, without local fields or spin–orbit coupling. The free electrons' damping isn't calculated, but taken as 0.1 eV. The transitions between bands are smeared by 0.1 eV, and their lifetimes, which would smooth peaks and dips, are left out.", "A reflectance is a flat surface's at normal incidence, and the colour is that of its mirror reflection in daylight. They and ε are means over polarisations. The film is free-standing and has that mean ε, and the sunlight is AM1.5G. The sphere is far smaller than the wavelength, and a value for a range is a mean over photon energy. The dip is the lowest clear local minimum from 390 to 750 nm, and its place is only rough.", "These are the figures of the magnetic order that is given, and can change much with that order. The plasma energy and colour can be far off if the moments are false.", "The lowest plasmon is taken as the first energy at which ε₁ rises through zero with an ε₂ under 2, or under 5 if that zero is sharp. The strongest peak of energy loss can lie far higher.", "The remaining notes are on the crystal's structure and ground state.", "r²SCAN+U can choose the wrong magnetic order, or give one to a crystal that really has none."], "caution": "The crystal's structure or ground state is in some doubt; see the notes after the results.", "values": {"unscreened_plasma_energy_of_free_electrons_eV": 1.65, "lowest_plasmon_eV": 1.24, "interband_onset_eV": null, "width_of_clear_window_above_plasmon_eV": 0.35, "reflectance_percent": {"450 nm": 5, "550 nm": 28, "633 nm": 30, "650 nm": 29}, "permittivity_at_633_nm": {"ε1": 2.4, "ε2": 6.7}, "dip_in_reflectance": {"wavelength_nm": 490, "reflectance_percent": 4}, "interband_ε2": {"0.5 eV": 14, "0.75 eV": 7.5, "1 eV": 3.2, "1.25 eV": 0.04, "1.5 eV": 0.17, "2 eV": 6.3, "3 eV": 0.66, "5 eV": 2.7}, "colour_CIELAB": {"L*": 56, "a*": 3, "b*": 48, "C*": 48}, "sunlight_absorbed_by_an_opaque_piece_percent": 71, "daylight_through_a_10_nm_film_percent": 71, "absorption_of_a_small_sphere_in_water_um2_per_um3": {"400 to 700 nm": 16, "700 to 1350 nm": 13}, "mean_interband_ε2_from_800_to_2500_nm": 4.2}, "structure": {"origin_choice": 2, "cell": {"a": 8.598}, "sites": [["Lu", "8a", 0.125, 0.125, 0.125], ["Ni", "16d", 0.5, 0.5, 0.5], ["O", "32e", 0.2644, 0.2644, 0.2644]], "relaxed_in": "r²SCAN+U (U = 2.4 eV on Ni)", "starting_structure": "a calculated one from the Open Quantum Materials Database"}, "ground_state": {"method": "r²SCAN+U", "program": "dft", "energy_above_hull_meV_per_atom": 154, "magnetic_order": "ferromagnetic"}, "notes_on_the_results": {"notes": ["With the transitions between bands, the lowest plasmon lies at 1.24 eV, where the mean ε₁ rises through zero and ε₂, with the free electrons' part, is 0.20.", "Up to 8 eV, the mean ε₂ of the transitions between bands has local peaks of 6.7 at 1.9 eV, 3.3 at 5.3 eV, 4.4 at 6.3 eV and 6.1 at 7.6 eV. It is already over 1 at 0.3 eV, the lowest energy that is looked at, so no onset is given. But it falls under 1 higher up. Counting only energies below 5 eV, it stays there longest from 2.44 eV, and that stretch ends at 4.41 eV. It stays under 1 from the plasmon up to 1.58 eV, which is a clear window of 0.35 eV.", "Between 0.5 and 5 eV, a small sphere of it in water absorbs with its most prominent peak at 1.10 eV, where its cross-section for each volume is 78 μm² per μm³ and ε is −3.0 + 1.3i. The sphere's plasmon needs ε₁ near −3.5 and a small ε₂.", "The remaining notes are on the crystal's structure and ground state.", "The crystal comes out as a metal with its U, which suits insulators: a U favours moments, and an order of charges or orbitals that would open a gap can be missed."]}, "run_times": {"this_property": ["r²SCAN+U single point with independent-particle optics (14 atoms, 8×8×8 k-mesh, 83 empty bands, spin-polarised): 31 min on 4 vCPUs (AMD EPYC)."]}}